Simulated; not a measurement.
{"material": "Ir(111) on Na₂O(111) (antifluorite structure)", "family": "metal films on oxides and halides", "design": {"metal": "Ir(111)", "substrate": "Na2O(111)"}, "interface": "Ir(111) on Na₂O(111) (antifluorite structure)", "metal_structure": "fcc", "model": "A clean film on a clean face, at 0 K. It is strained to a common cell with at least six of its atoms to a layer, and never to a smaller one or a multiple of that, even where the two lattices match, so it usually meets the face at many different sites. The work of adhesion is the work to part them, or twice the metal's surface energy if that is less. The contact angle follows from it by the Young–Dupré equation.", "method": "r²SCAN+rVV10 with PAW at 450 eV, in the DFT code. The learned potential PET-MAD searched for the face's reconstruction and the film's placing, and DFT relaxed the lowest that it found, with the ceramic's lower half held and the film's outer layers rigid. There is no dipole correction. Each material's crystal and surface energy, and an insulator's band edges, were calculated once beforehand, and aren't among this design's timed runs.", "check_against_measurements": {"summary": "The work of adhesion was compared with published wetting, mostly read at second hand (Harding 1970, Ogino 1973, Li 1992, Gladkikh 2015, and others). Nearly all is of liquid drops, whose works were divided by 0.78, the median ratio of the liquids' measured tensions to the calculated surface energies. On 46 pairs, changes were 0.73 J/m² off, against 0.84 for predicting none, but changes of substrate alone were no better than predicting none, and Fe, Co and Ni on silica came out about 1 J/m² too low. So the least change is supported only for a change of metal. A single contact angle, fitted to all pairs, does better, at 0.60. Pairs that reacted in the laboratory were left out, though some are allowed here, such as Ti on MgO. The angle was not scored, and the height and the barrier are unchecked. Three pairs that were found later, on Y₂O₃ and BaTiO₃, were missed by 0.4 to 0.6 J/m², and leave those figures nearly as they are. Only 16 of the listed crystals were compared, so the rest are unchecked, as are films of Sb, Bi and compounds.", "properties": {"work of adhesion": {"bar": "missed, with an error in a change of 0.73 J/m² where at most 0.45 was allowed, and 73% of signs right where 80% were needed", "least_change_taken_as_resolved": "0.8 J/m²"}}, "failed": {"a work of adhesion's change between two substrates": "an error in a change of 0.68 J/m², against a bar of 0.45 and 0.60 for predicting no change"}}, "known_limit": "The work to part is the strained film's, while the metal's surface energy is the unstrained one. The contact angle, the cap on the work of adhesion and any interface energy therefore mix the two, and may be biased where the strain changes the film's area by over 5%, as it does in this cell. The size of that bias wasn't calculated.", "work_of_adhesion_J_per_m2": 0.76, "work_to_part_J_per_m2": 0.76, "work_to_part_before_sides_relax_J_per_m2": 0.84, "work_to_part_by_PET_MAD_J_per_m2": 0.66, "given_back_as_sides_relax_J_per_m2": {"film": 0.0, "ceramic": 0.08}, "contact_angle_degrees": 138, "metal_surface_energy_J_per_m2": 2.91, "ceramic_surface_energy_mean_of_both_faces_J_per_m2": 0.49, "first_layer_above_highest_ceramic_atom_angstrom": 2.92, "first_layer_to_nearest_ceramic_atom": {"Ir–Na": {"least_angstrom": 3.02, "mean_angstrom": 3.26, "film_atoms": 9, "film_atoms_near_the_least": 6, "near_means_within_angstrom": 0.35}, "Ir–O": {"least_angstrom": 3.96, "mean_angstrom": 4.18, "film_atoms": 9, "film_atoms_near_the_least": 6, "near_means_within_angstrom": 0.35}}, "in_the_top_angstrom_of_a_cell_of_the_bare_face": "1 Na and 1 O", "area_angstrom2": 52.0, "film_principal_strains": [-0.0476, -0.0476], "angle_as_laid_between_film_shortest_in_plane_bond_and_face_shortest_repeat_degrees": 0.0, "k_mesh": [4, 4, 1], "electron_barrier_with_HSE06_edges_eV": 2.59, "ceramic_HSE06_gap_on_its_mesh_eV": 3.55, "barrier_range_over_the_middle_atoms_eV": 0.15, "barrier_definition": "The bulk's HSE06 conduction edge, lined up on the electrostatic potential at the slab's middle atoms, less the slab's r²SCAN+rVV10 Fermi level. The range is the span of those atoms' line-ups. That span is between single sites of a thin, relaxed slab, and isn't the mean's error. In 173 test designs the innermost atoms alone moved the mean by at most about 0.25 eV.", "bulk_HSE06_and_r2SCAN_edges_seconds_on_16_CPUs": 11, "crystals": ["Na₂O is indexed in Fm-3m, with a = 5.478 Å, as DFT relaxed it. It started from the Crystallography Open Database's entry 1010876, which PET-MAD relaxed first."], "structure_relaxed_by_PET_MAD": {"cell_angstrom": [[7.747, 0.0, 0.0], [3.873, 6.709, 0.0], [0.0, 0.0, 28.73]], "elements": ["Na", "Na", "Na", "Na", "O", "O", "O", "O", "Na", "Na", "Na", "Na", "Na", "Na", "Na", "Na", "O", "O", "O", "O", "Na", "Na", "Na", "Na", "Na", "Na", "Na", "Na", "O", "O", "O", "O", "Na", "Na", "Na", "Na", "Ir", "Ir", "Ir", "Ir", "Ir", "Ir", "Ir", "Ir", "Ir", "Ir", "Ir", "Ir", "Ir", "Ir", "Ir", "Ir", "Ir", "Ir", "Ir", "Ir", "Ir", "Ir", "Ir", "Ir", "Ir", "Ir", "Ir", "Ir", "Ir", "Ir", "Ir", "Ir", "Ir", "Ir", "Ir", "Ir"], "positions_angstrom": [[3.872, 2.235, 5.5], [5.809, 5.589, 5.5], [7.745, 2.235, 5.5], [9.682, 5.589, 5.5], [1.935, 1.116, 6.307], [3.872, 4.471, 6.307], [5.809, 1.116, 6.307], [7.745, 4.471, 6.307], [11.619, 6.707, 7.095], [9.682, 3.353, 7.095], [7.745, 6.707, 7.095], [5.809, 3.353, 7.095], [1.936, 1.118, 8.681], [3.873, 4.472, 8.681], [5.81, 1.118, 8.681], [7.747, 4.472, 8.681], [0.0, 0.0, 9.472], [1.937, 3.354, 9.472], [3.873, 0.0, 9.472], [5.81, 3.354, 9.472], [3.871, 2.234, 10.297], [5.808, 5.589, 10.298], [7.747, 2.234, 10.295], [9.683, 5.588, 10.298], [11.615, 6.708, 11.932], [9.68, 3.354, 11.93], [7.745, 6.708, 11.929], [5.806, 3.353, 11.928], [3.87, 2.239, 12.622], [5.802, 5.587, 12.621], [7.742, 2.235, 12.621], [9.682, 5.588, 12.628], [1.924, 1.119, 13.602], [3.871, 4.469, 13.586], [5.812, 1.125, 13.607], [7.738, 4.462, 13.601], [11.5, 2.984, 16.499], [10.212, 0.753, 16.572], [12.798, 5.232, 16.507], [8.914, 2.989, 16.499], [7.626, 0.758, 16.498], [10.203, 5.231, 16.492], [14.084, 2.99, 16.495], [12.787, 0.754, 16.564], [15.373, 5.232, 16.566], [12.79, 3.737, 18.749], [11.499, 1.504, 18.796], [14.078, 5.972, 18.799], [10.208, 3.738, 18.74], [8.913, 1.503, 18.784], [11.498, 5.974, 18.745], [15.372, 3.734, 18.781], [14.083, 1.502, 18.78], [16.666, 5.973, 18.792], [14.078, 4.483, 21.016], [12.787, 2.247, 21.016], [11.496, 0.01, 21.016], [11.496, 4.483, 21.016], [10.205, 2.247, 21.016], [8.914, 0.01, 21.016], [8.914, 4.483, 21.016], [7.623, 2.247, 21.016], [6.332, 0.01, 21.016], [11.496, 2.992, 23.23], [10.205, 0.756, 23.23], [12.787, 5.229, 23.23], [8.914, 2.992, 23.23], [7.623, 0.756, 23.23], [10.205, 5.229, 23.23], [14.078, 2.992, 23.23], [12.787, 0.756, 23.23], [15.37, 5.229, 23.23]]}, "structure_relaxed_by_DFT": {"cell_angstrom": [[7.747, 0.0, 0.0], [3.873, 6.709, 0.0], [0.0, 0.0, 28.73]], "elements": ["Na", "Na", "Na", "Na", "O", "O", "O", "O", "Na", "Na", "Na", "Na", "Na", "Na", "Na", "Na", "O", "O", "O", "O", "Na", "Na", "Na", "Na", "Na", "Na", "Na", "Na", "O", "O", "O", "O", "Na", "Na", "Na", "Na", "Ir", "Ir", "Ir", "Ir", "Ir", "Ir", "Ir", "Ir", "Ir", "Ir", "Ir", "Ir", "Ir", "Ir", "Ir", "Ir", "Ir", "Ir", "Ir", "Ir", "Ir", "Ir", "Ir", "Ir", "Ir", "Ir", "Ir", "Ir", "Ir", "Ir", "Ir", "Ir", "Ir", "Ir", "Ir", "Ir"], "positions_angstrom": [[3.872, 2.235, 5.5], [5.809, 5.589, 5.5], [7.745, 2.235, 5.5], [9.682, 5.589, 5.5], [1.935, 1.116, 6.307], [3.872, 4.471, 6.307], [5.809, 1.116, 6.307], [7.745, 4.471, 6.307], [11.619, 6.707, 7.095], [9.682, 3.353, 7.095], [7.745, 6.707, 7.095], [5.809, 3.353, 7.095], [1.936, 1.118, 8.681], [3.873, 4.472, 8.681], [5.81, 1.118, 8.681], [7.747, 4.472, 8.681], [0.0, 0.0, 9.472], [1.937, 3.354, 9.472], [3.873, 0.0, 9.472], [5.81, 3.354, 9.472], [3.876, 2.232, 10.274], [5.814, 5.592, 10.274], [7.746, 2.236, 10.272], [9.68, 5.595, 10.274], [11.622, 6.705, 11.895], [9.691, 3.358, 11.887], [7.747, 6.71, 11.924], [5.807, 3.358, 11.902], [3.874, 2.242, 12.6], [5.808, 5.591, 12.598], [7.75, 2.238, 12.593], [9.69, 5.59, 12.601], [1.919, 1.135, 13.591], [3.87, 4.474, 13.603], [5.833, 1.127, 13.598], [7.756, 4.451, 13.594], [11.495, 2.986, 16.513], [10.206, 0.752, 16.541], [12.79, 5.229, 16.513], [8.91, 2.989, 16.514], [7.622, 0.756, 16.508], [10.2, 5.229, 16.508], [14.077, 2.99, 16.505], [12.782, 0.753, 16.534], [15.366, 5.231, 16.536], [12.792, 3.739, 18.755], [11.501, 1.504, 18.773], [14.083, 5.976, 18.777], [10.209, 3.739, 18.755], [8.918, 1.504, 18.767], [11.501, 5.976, 18.754], [15.374, 3.738, 18.766], [14.084, 1.504, 18.763], [16.666, 5.975, 18.77], [14.079, 4.483, 21.023], [12.788, 2.246, 21.023], [11.497, 0.01, 21.023], [11.497, 4.483, 21.023], [10.206, 2.246, 21.023], [8.914, 0.01, 21.023], [8.914, 4.483, 21.023], [7.623, 2.246, 21.023], [6.332, 0.01, 21.023], [11.497, 2.992, 23.237], [10.206, 0.755, 23.237], [12.788, 5.228, 23.237], [8.914, 2.992, 23.237], [7.623, 0.755, 23.237], [10.206, 5.228, 23.237], [14.079, 2.992, 23.237], [12.788, 0.755, 23.237], [15.37, 5.228, 23.237]]}, "run_times": ["search of a film's placings with PET-MAD (72 atoms): 43 s on 16 vCPUs (Intel Xeon).", "r²SCAN+rVV10 relaxation of a slab, 5 runs (36 to 72 atoms): 26 to 192 s each on 16 vCPUs (AMD EPYC, Intel Xeon).", "r²SCAN+rVV10 levels of a slab (72 atoms): 57 s on 16 vCPUs (AMD EPYC)."]}